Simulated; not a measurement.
{"formula": "La3Pd4Ge4", "space_group": "Immm", "property": "vacancy", "of": {"defect": "Pd vacancy", "site": ["Pd", "4i", 0, 0, 0.2495], "charge": 0}, "method": {"name": "r²SCAN supercell, relaxed in a fixed cell", "program": "dft", "known_error": "In 25 pure metals the vacancy's energy was 0.3 eV from the measured one on average and up to 1.1 eV off; no alloy or metallic compound was checked, and of magnetic compounds only two oxides, whose O vacancies were 0.3 and 0.9 eV too high."}, "notes": ["It is in a supercell of 55 atoms that repeats every 9.6 Å.", "In the compound the chemical potential of Pd is at most its element's, and wherever it is lower, the vacancy costs less by as much.", "An element's sites are numbered in the order in which the structure lists them."], "values": {"formation_energy_with_its_atom_put_in_its_element_eV": 1.68, "the_same_with_no_atom_moved_eV": 1.78, "element_as": "fcc Pd (space group Fm-3m, ferromagnetic in r²SCAN, unlike the real metal; the moments lower that metal by about 10 meV per Pd atom)", "change_of_net_moment_muB": 0.0}, "structure": {"cell": {"a": 4.252, "b": 4.399, "c": 25.158}, "sites": [["La", "2a", 0, 0, 0], ["La", "4j", 0.5, 0, 0.3518], ["Pd", "4i", 0, 0, 0.2495], ["Pd", "4j", 0.5, 0, 0.0975], ["Ge", "4i", 0, 0, 0.45], ["Ge", "4j", 0.5, 0, 0.1971]], "relaxed_in": "r²SCAN", "starting_structure": "a calculated one from the Materials Project"}, "ground_state": {"method": "r²SCAN", "program": "dft", "energy_above_hull_meV_per_atom": 0, "magnetic_order": "none"}, "notes_on_the_results": {"notes": ["Of the sites that DFT relaxed, the cheapest is Pd1.", "Relaxing moves the nearest atoms: 4 Ge by 0.01 to 0.16 Å inwards.", "A learned potential (PET-OMat) gave DFT its first guesses, and found no other low minimum by pushing the atoms around this vacancy. Also relaxed: Pd2, 0.10 eV higher (its largest move is Pd's 0.04 Å)."]}, "run_times": {"this_property": ["The learned potential PET-OMat, relaxations of a supercell with a vacancy (54 atoms, 2 defect positions): 38 s on 16 vCPUs (AMD EPYC).", "r²SCAN relaxation in a fixed cell (54 atoms, 18 k-points, 5 steps): 7 s on one H100 GPU.", "r²SCAN relaxation in a fixed cell, 2 runs (18 k-points, 4 steps): 58 s (55 atoms) and 2.6 min (54 atoms) on 16 vCPUs.", "r²SCAN single point, 8 runs: from 36 s (11 atoms, 90 k-points) to 11 min (54 atoms, 18 k-points, spin-polarised) on 4 vCPUs, summing to 41 min.", "r²SCAN single point, 2 runs (54 atoms, 120 k-points): 5.5 min each on 16 vCPUs (Intel Xeon 6975P-C).", "Together these used 6.8 vCPU-hours and 7 s of an H100.", "Its runs, timed or not, include those on the perfect crystal, but not any shared ones behind its element's energy."]}}